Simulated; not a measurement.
{"formula": "MgCd4S5", "space_group": "R3m", "property": "point defect", "of": {"defect": "Li on Mg's site"}, "method": {"name": "r²SCAN+rVV10 supercell at one k-point, searched from several starting structures in PBEsol, corrected for its size, and set against HSE06's band edges", "program": "VASP 6.6.1, with our DFT code for the band edges and the permittivity, and pydefect 0.10.1 for the correction", "known_error": "Twenty-four acceptors' levels were 0.26 eV from measured ones on average, and mostly too deep, and localised holes were up to 0.8 eV too deep; formation energies were 0.5 eV off for Schottky and Frenkel pairs, nearly all in halides, and a like calculation of neutral oxygen vacancies was 0.8 eV off."}, "notes": ["Charges from +1 to −1 were calculated, in a supercell of 70 atoms whose images lie 10.9 Å apart. There, at one mean-value k-point, away from Γ, VASP relaxed eight defect structures with PBEsol, and then, with r²SCAN+rVV10, the best at each charge that the defect held. A relaxation stops, often at its first step in the second functional, once it is predicted to gain under 4 meV more in the first or 8 meV in the second, and that gain is counted. One that runs out of steps may have up to 50 meV left. The size correction (after Kumagai and Oba) uses a static permittivity of 8.2 to 8.3 by axis.", "The remaining notes are on the crystal's structure and ground state.", "The gap in r²SCAN+rVV10 is typically 20 to 30% too narrow, by our tests."], "caution": "Some of these results are doubtful; see the notes after them.", "structure": {"cell": {"a": 4.108, "c": 50.325}, "sites": [["Mg", "3a", 0, 0, 0], ["Cd", "3a", 0, 0, 0.2], ["Cd", "3a", 0, 0, 0.398], ["Cd", "3a", 0, 0, 0.6008], ["Cd", "3a", 0, 0, 0.7991], ["S", "3a", 0, 0, 0.1497], ["S", "3a", 0, 0, 0.3476], ["S", "3a", 0, 0, 0.5506], ["S", "3a", 0, 0, 0.7488], ["S", "3a", 0, 0, 0.9515]], "relaxed_in": "r²SCAN+rVV10", "starting_structure": "a calculated one from the Alexandria database"}, "values": {"host_band_gap_eV": 2.39, "stable_charges": [1, 0, -1], "transition_levels": [{"charges": "+1/0", "above_valence_band_eV": null, "below_conduction_band_eV": null}, {"charges": "0/-1", "above_valence_band_eV": 0.33, "below_conduction_band_eV": 2.06, "kind": "hole localised at the defect"}], "formation_energy_with_fermi_level_at_valence_band_top_eV": {"+1": 0.91, "0": 1.14, "-1": 1.47}, "formation_energy_with_fermi_level_in_mid_gap_eV": 0.27, "growth_for_these_energies": {"favours_the_defect": "most", "chemical_potentials_from_elements_at_0_K_eV": {"Li": -2.26, "Mg": -3.38}, "in_equilibrium_with": ["the phases into which the crystal would decompose, in its place", "solid CdS from the Materials Project", "solid Li₂S from the Materials Project", "solid MgS₂ (structure by analogy)"]}, "unpaired_electrons": {"+1": 0, "0": 1, "-1": 0}, "capture_of_a_carrier": {"charge_before": 0, "captures": "electron", "zero_phonon_line_eV": 2.06, "relaxation_energy_eV": 0.83, "mean_phonon_energy_meV": 25, "huang_rhys_factor": 33.5, "classical_barrier_to_nonradiative_capture_eV": 0.45, "emission_peak_if_radiative_eV": 1.23, "emission_width_at_300_K_eV": 0.51}}, "ground_state": {"method": "r²SCAN+rVV10", "program": "our DFT code", "energy_above_hull_meV_per_atom": 16, "magnetic_order": "none"}, "notes_on_the_results": {"notes": ["Aligned by the mean electrostatic potential, HSE06's valence-band top lies 0.38 eV below r²SCAN+rVV10's, and its conduction-band bottom 0.24 eV above r²SCAN+rVV10's, whose gap is 1.77 eV with the supercell's settings. Unless it is said below, a deep level stays put while those edges move, so its depth changes by that edge's shift.", "The level (+1/0) isn't settled, since if the localised hole comes out too deep, it comes out too near the valence band. The crossing (+1/−1) doesn't depend on that, and lies 0.28 eV above the valence-band top. At the level (0/−1) the hole is localised on a single S (one with 1 Cd, 1 Li and 2 Mg neighbours). Its energy is taken from the orbital that it empties, in the distorted cell with that orbital filled, since r²SCAN would spread it out, and moves with the valence-band top from r²SCAN to HSE06.", "At a charge of −1, it has 4 S at 2.42 to 2.48 Å, where Mg had 4 S at 2.44 to 2.48 Å. At a charge of +1, it has 4 S at 2.36 to 2.50 Å, where Mg had 4 S at 2.44 to 2.48 Å, and lies 0.5 Å off the site, and 2 S atoms have moved 0.8 to 1.1 Å off their sites. At a charge of 0 the defect has the localised hole. 77% of its orbital is on one S. The S's 2 bonds to Mg, of 2.43 Å, lengthen by 0.07 Å, its bond to Li, of 2.48 Å, lengthens by 0.96 Å, and its bond to Cd, of 2.49 Å, lengthens by 0.10 Å. The S moves 0.54 Å relative to those neighbours.", "These energies put the crystal 16 meV per atom above its competing phases of other formulas, which is within the functional's error, so it is taken as level with them, which narrows the chemical potentials' range or fixes them.", "At a charge of 0 the defect can capture an electron from the conduction-band bottom, which frees 2.06 eV. The atoms then move, by 4.5 amu^½ Å in mass-weighted distance, and give 0.83 eV to phonons, so the emission peaks at 1.23 eV. Of that relaxation, 0.12 eV is the correction for the cell's size, mostly for the ions' polarisation beyond it. The motion and its forces are only those within the cell. By the forces that set off that motion, the phonons' mean energy is 25 meV, and so the Huang–Rhys factor is 34. That makes the band 0.34 eV wide at half its height in the cold, and 0.51 eV at 300 K. The two states' parabolas cross 0.45 eV up, which is the classical barrier to capture without light. Any error in HSE06's gap passes into these energies. Stiff modes rule the phonons' mean energy, so the Huang–Rhys factor is a lower bound. In our tests in GaN, this method's emission peaks were 0.15 to 0.9 eV too low.", "These numbers aren't settled, and are only for information. Counted from the valence-band top, the runs put the level (+1/0) at 0.23 eV.", "With the Fermi level less than 0.92 eV below the conduction-band bottom its energy is below zero, so it would form until it had pushed the Fermi level back.", "The charge 0 is stable by only 0.05 eV, which is within this method's error, so it may not be stable at all. This Li has no valence electron left to give once the defect's charge is −1, so at +1 the further holes are on the host's atoms, some of which may have formed a new bond. Only the nearest neighbours are listed, so longer bonds may be left out."]}, "run_times": {"this_property": ["Our DFT code, r²SCAN single point, 2 runs (10 atoms): 7 s (49 k-points) and 14 s (196 k-points) on 4 vCPUs (AMD EPYC).", "Our DFT code, r²SCAN single point with band energies, 3 runs (10 atoms): from 8 s (49 k-points, bands at 3 k-points) to 14 s (49 k-points, bands at 28 k-points) on 4 vCPUs (AMD EPYC), summing to 35 s.", "Our DFT code, HSE06 single point (10 atoms, 49 k-points): 30 s on 16 vCPUs (AMD EPYC).", "Our DFT code, r²SCAN DFPT Γ-point phonons, permittivity and Born charges with their ground state (10 atoms, 100 k-points, further k-points of its own for the field's response): 67 s on 16 vCPUs (AMD EPYC).", "pydefect, finite-size charge corrections, 14 runs: 2 to 5 s each on 4 vCPUs, summing to 40 s.", "Its runs, timed or not, include those on the perfect crystal, and any on an element, but not those behind its hull of competing phases."]}}